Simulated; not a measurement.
{"formula": "ZrCu2Zn", "space_group": "Fm-3m", "property": "surface energy and work function", "of": {"face": "(1 0 0)", "terminations": ["2 Cu, with ZrZn at 1.54 Å beneath it as cut", "ZrZn, with 2 Cu at 1.54 Å beneath it as cut"]}, "method": {"name": "r²SCAN on a slab", "program": "dft", "known_error": "In our r²SCAN tests, work functions were 0.2 eV too low on average and up to 0.7 (37 faces of 16 crystals), and five elements' mean surface energies within 21% of measurement; compounds' are untested."}, "notes": ["The surface stress is rough: in our test on one face of a metal, it went from 0.8 to 1.9 N/m with the mesh and the thickness.", "The cut breaks 21.1 Cu–Zn (2.67 Å), 21.1 Zr–Cu (2.67 Å), 10.5 Cu–Cu (3.08 Å) and 10.5 Zr–Zn (3.08 Å) bonds per nm², for the two new faces together.", "The slab's two sides differ, so its energy and stress are their means, and any pair of numbers is in the order of the terminations.", "The slab is bare and stoichiometric. A learned potential (PET-OMat) chose its cut and starting positions, from which r²SCAN relaxed it, with its middle held. A reconstruction may have been missed, and no other thickness was tried."], "structure": {"cell": {"a": 6.16}, "sites": [["Zr", "4a", 0, 0, 0], ["Cu", "8c", 0.25, 0.25, 0.25], ["Zn", "4b", 0.5, 0.5, 0.5]], "relaxed_in": "r²SCAN", "starting_structure": "a measured one from the Crystallography Open Database", "slab": {"atoms": 20, "thickness_A": 15.4, "surface_cell": {"a": 4.36, "b": 4.36, "gamma": 90.0}}}, "values": {"mean_surface_energy_J_per_m2": 2.03, "work_function_eV": [4.51, 3.81], "mean_tensile_surface_stress_averaged_over_directions_N_per_m": 2.7, "outer_atoms_move_out_from_slab_middle_A": [{"Cu": -0.02}, {"Zr": 0.01, "Zn": -0.11}]}, "ground_state": {"method": "r²SCAN", "program": "dft", "energy_above_hull_meV_per_atom": 0, "magnetic_order": "none"}, "notes_on_the_results": {"notes": ["Another cut of this face gives 2.06 J/m²."]}, "run_times": {"this_property": ["The learned potential PET-OMat, first guess at the structure, which DFT may not use (4 atoms): 8 s on 4 vCPUs (Intel Xeon).", "The learned potential PET-OMat, screening and relaxations of candidate slabs, 3 runs (at most 112 atoms): from 35 s (1 face) to 2.1 min (8 faces) on 16 vCPUs (AMD EPYC), summing to 3.4 min.", "r²SCAN relaxation in a fixed cell, 6 runs (cell with vacuum): from 19 s (16 atoms, 81 k-points, 5 steps) to 72 s (32 atoms, 45 k-points, 5 steps) on 16 vCPUs, summing to 4.5 min.", "r²SCAN single point, 7 runs: from 27 s (20 atoms, 169 k-points, cell with vacuum) to 86 s (32 atoms, 104 k-points, cell with vacuum) on 16 vCPUs (AMD EPYC), summing to 5.6 min.", "r²SCAN single point, 4 runs: from 22 s (4 atoms, 3,211 k-points) to 72 s (4 atoms, 3,510 k-points) on 4 vCPUs (AMD EPYC), summing to 3.0 min.", "Together these used 3.8 vCPU-hours.", "These runs were for 6 cuts of its faces together."]}}